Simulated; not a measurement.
{"formula": "Cs4Fe3F10", "space_group": "Cmce", "property": "phonon spectrum", "method": {"name": "harmonic phonons by finite displacements in r²SCAN+U", "program": "Our DFT code for the forces and phonopy 4.13 for the interpolation, with our own scripts for the force constants and sums", "known_error": "In our tests of r²SCAN, 11 of 136 crystals with a measured structure had an imaginary mode, and in 7 crystals whose lowest mode was at 20i to 73i cm⁻¹, VASP's lay within 9 cm⁻¹ of it."}, "notes": ["The force constants are from frozen waves at 6 distinct wavevectors, on a superlattice that is at least 12 Å across.", "The LO–TO splitting is from Born charges and ε∞ found by perturbation theory in our DFT code with PBEsol+U, on the crystal as relaxed in PBEsol+U, with a U of 3.5 eV on Fe, so the longitudinal modes and the highest frequency are less sure than the rest.", "The optical frequencies at Γ are without the shift of the longitudinal modes.", "The zone's boundary is listed only where a wave doubles the cell.", "The dispersion's lines are in the reciprocal axes of the conventional cell, and run from Γ up to the wave that doubles the primitive cell. A point with * is interpolated, which is least sure for the lowest branches, and can make a real mode imaginary. At ζ = 0 the longitudinal modes have their shift for that direction. Only the lowest and the highest modes are listed, and … stands for the rest.", "A negative frequency is an imaginary one.", "Wavevectors q are in the reciprocal axes of the conventional cell. After ≡ comes the shortest equivalent one.", "The remaining notes are on the crystal's structure and ground state.", "In our tests on five chlorides and bromides, the gap in r²SCAN with a U was up to 1.5 eV too narrow. We have tested no fluoride, whose gap may be several eV too narrow.", "r²SCAN+U can choose the wrong magnetic order, or give one to a crystal that really has none."], "caution": "Some of these results are doubtful; see the notes after them.", "values": {"has_imaginary_modes": true, "most_imaginary_frequency_cm-1": -261, "most_imaginary_at": "q = (1, 0, 0) ≡ (0, 1, 0)", "highest_frequency_cm-1": 490, "optical_frequencies_at_gamma_cm-1": [-260, -256, 30, 39, 40, 42, 43, 43, 44, 47, 57, 58, 62, 63, 64, 65, 66, 67, 68, 69, 73, 74, 76, 76, 78, 85, 86, 86, 94, 95, 96, 98, 100, 101, 102, 105, 113, 113, 113, 114, 116, 132, 133, 137, 139, 140, 142, 142, 146, 148, 152, 157, 161, 163, 167, 180, 187, 191, 194, 197, 206, 210, 221, 224, 224, 229, 230, 230, 231, 244, 247, 248, 252, 252, 256, 267, 269, 282, 295, 298, 326, 333, 343, 344, 352, 353, 354, 372, 373, 397, 401, 406, 409, 424, 435, 454, 458, 477, 478], "highest_longitudinal_frequency_at_gamma_cm-1": 490, "frequencies_at_zone_boundary_cm-1": {"q = (1, 0, 0) ≡ (0, 1, 0)": [-261, -257, 31, 32, 33, 36, 37, 40, 43, 51, 55, 55, 56, 57, 58, 62, 62, 62, 64, 65, 66, 68, 69, 73, 73, 74, 75, 79, 83, 84, 87, 88, 88, 97, 97, 98, 100, 103, 111, 112, 113, 113, 117, 119, 129, 130, 137, 137, 144, 144, 146, 147, 149, 151, 161, 162, 163, 170, 180, 185, 186, 194, 195, 205, 210, 221, 225, 229, 232, 232, 233, 233, 235, 243, 248, 249, 252, 253, 255, 266, 282, 293, 301, 317, 325, 338, 352, 355, 358, 370, 372, 373, 398, 403, 411, 426, 428, 437, 475, 478, 482, 482], "q = (1, 0, 1/2) ≡ (0, 1, 1/2)": [-259, -259, 33, 33, 38, 38, 38, 38, 42, 42, 51, 51, 60, 60, 61, 61, 63, 63, 65, 65, 66, 66, 68, 68, 73, 73, 80, 80, 84, 84, 85, 85, 98, 98, 101, 101, 102, 102, 104, 104, 112, 112, 123, 123, 130, 130, 131, 131, 139, 139, 148, 148, 156, 156, 157, 157, 174, 174, 177, 177, 191, 191, 200, 200, 214, 214, 227, 227, 230, 230, 236, 236, 239, 239, 248, 248, 249, 249, 261, 261, 297, 297, 303, 303, 330, 330, 354, 354, 365, 365, 373, 373, 400, 400, 416, 416, 435, 435, 475, 475, 483, 483], "q = (0, 0, 1/2)": [-258, -258, 19, 19, 23, 23, 35, 35, 42, 42, 49, 49, 54, 54, 57, 57, 60, 60, 66, 66, 71, 71, 71, 71, 74, 74, 83, 83, 85, 85, 87, 87, 95, 95, 103, 103, 105, 105, 109, 109, 111, 111, 121, 121, 132, 132, 132, 132, 139, 139, 146, 146, 156, 156, 160, 160, 175, 175, 175, 175, 192, 192, 204, 204, 214, 214, 224, 224, 227, 227, 236, 236, 248, 248, 251, 251, 260, 260, 261, 261, 298, 298, 323, 323, 344, 344, 353, 353, 354, 354, 373, 373, 399, 399, 408, 408, 437, 437, 456, 456, 478, 478], "q = (1/2, 1/2, 1/2)": [-236, -236, 37, 37, 41, 41, 50, 50, 52, 52, 55, 55, 58, 58, 59, 59, 62, 62, 62, 62, 67, 67, 72, 72, 76, 76, 76, 76, 82, 82, 86, 86, 101, 101, 101, 101, 108, 108, 113, 113, 119, 119, 121, 121, 125, 125, 137, 137, 137, 137, 152, 152, 156, 156, 166, 166, 172, 172, 183, 183, 190, 190, 206, 206, 218, 218, 229, 229, 231, 231, 237, 237, 242, 242, 246, 246, 268, 268, 277, 277, 293, 293, 294, 294, 321, 321, 339, 339, 374, 374, 393, 393, 402, 402, 418, 418, 418, 418, 468, 468, 470, 470], "q = (1/2, 1/2, 0)": [-236, -236, 36, 36, 42, 42, 49, 49, 53, 53, 55, 55, 57, 57, 61, 61, 62, 62, 63, 63, 66, 66, 72, 72, 74, 74, 76, 76, 83, 83, 86, 86, 100, 100, 104, 104, 109, 109, 114, 114, 116, 116, 119, 119, 125, 125, 132, 132, 142, 142, 151, 151, 157, 157, 163, 163, 172, 172, 180, 180, 192, 192, 216, 216, 217, 217, 224, 224, 229, 229, 238, 238, 244, 244, 248, 248, 260, 260, 280, 280, 294, 294, 295, 295, 321, 321, 339, 339, 373, 373, 393, 393, 402, 402, 416, 416, 420, 420, 468, 468, 470, 470]}, "dispersion_cm-1": {"(ζ, 0, 0)": {"ζ = 0": [-260, -256, 0, 0, 0, 30, 39, 40, 42, 43, 43, 44, 47, 57, 58, 62, 63, "…", 435, 454, 458, 477, 478], "ζ = 1/2*": [-236, -236, 34, 38, 41, 41, 45, 53, 53, 53, 55, 56, 57, 59, 60, "…", 423, 465, 466, 471, 472], "ζ = 1": [-261, -257, 31, 32, 33, 36, 37, 40, 43, 51, 55, 55, 56, 57, 58, "…", 437, 475, 478, 482, 482]}, "(0, ζ, 0)": {"ζ = 0": [-260, -256, 0, 0, 0, 30, 39, 40, 42, 43, 43, 44, 47, 57, 58, 62, 64, "…", 435, 454, 477, 478, 490], "ζ = 1/2*": [-261, -257, 18, 19, 33, 36, 37, 41, 42, 45, 46, 51, 52, 55, 59, "…", 435, 466, 478, 480, 487], "ζ = 1": [-261, -257, 31, 32, 33, 36, 37, 40, 43, 51, 55, 55, 56, 57, 58, "…", 437, 475, 478, 482, 482]}, "(0, 0, ζ)": {"ζ = 0": [-260, -256, 0, 0, 0, 30, 39, 40, 42, 43, 44, 47, 49, 57, 58, 62, 63, "…", 440, 454, 458, 477, 479], "ζ = 1/4*": [-260, -257, 10, 12, 19, 27, 34, 39, 40, 46, 47, 50, 50, 55, 58, "…", 439, 455, 457, 478, 479], "ζ = 1/2": [-258, -258, 19, 19, 23, 23, 35, 35, 42, 42, 49, 49, 54, 54, 57, 57, 60, 60, 66, 66, 71, 71, 71, 71, 74, 74, 83, 83, 85, 85, "…", 399, 399, 408, 408, 437, 437, 456, 456, 478, 478]}}, "density_of_states": {"bin_width_cm-1": 25, "percent_of_modes": [0, 7, 16, 8, 10, 7, 6, 4, 4, 8, 4, 3, 2, 3, 3, 3, 4, 1, 3, 1], "percent_imaginary": 2.0}, "mean_frequency_cm-1": null, "zero_point_energy_meV_per_atom": null, "vibrational_entropy_J_per_K_mol_atoms": null, "isochoric_heat_capacity_J_per_K_mol_atoms": null}, "structure": {"cell": {"a": 6.27, "b": 14.471, "c": 14.219}, "sites": [["Cs", "8f", 0, 0.0385, 0.3613], ["Cs", "8f", 0, 0.2446, 0.1053], ["Fe", "4a", 0, 0, 0], ["Fe", "8f", 0, 0.1252, 0.8468], ["F", "8e", 0.25, 0.3787, 0.25], ["F", "8f", 0, 0.019, 0.1486], ["F", "8f", 0, 0.2423, 0.366], ["F", "16g", 0.2167, 0.101, 0.9657]], "relaxed_in": "r²SCAN+U (U = 2.5 eV on Fe)", "starting_structure": "a measured one from the Crystallography Open Database"}, "ground_state": {"method": "r²SCAN+U", "program": "our DFT code", "energy_above_hull_meV_per_atom": 8, "magnetic_order": "antiferromagnetic"}, "notes_on_the_results": {"notes": ["There are imaginary modes at 6 of the 6 wavevectors that were calculated. The lowest calculated mode is 261i cm⁻¹ at the zone-boundary point q = (1, 0, 0) ≡ (0, 1, 0). It has 93% of its kinetic energy on F. F moves furthest. So the crystal, as calculated, would distort at 0 K.", "The sums over the modes don't count as values, since they need every mode to be real. With every imaginary mode, which is 2.0% of all, taken as a real one of the same size, the sums over the zone give a mean frequency of 188 cm⁻¹, a zero-point energy of 34.9 meV per atom, and at 298 K an entropy of 34.7 and a heat capacity of 22.8 J/(K·mol of atoms). The lowest gap in the spectrum runs from 440 to 454 cm⁻¹.", "In a magnet with a gap, an imaginary mode of over half the spectrum's highest frequency may mean that the electrons' calculated state is itself unstable, or nearly so, to another order of charges or orbitals. Its size may then be far off, and it needn't show that the real crystal distorts.", "The forces are those of its calculated antiferromagnetic order at 0 K."]}, "run_times": {"this_property": ["Our DFT code, r²SCAN+U single point, 137 runs (spin-polarised): from 63 s (34 atoms, 40 k-points) to 12 min (68 atoms, 20 k-points) on 16 vCPUs, summing to 13 h.", "Our DFT code, PBEsol+U single point, 2 runs (34 atoms, 16 k-points, spin-polarised): 56 to 77 s each on 4 vCPUs (Intel Xeon).", "Our DFT code, PBEsol+U single point (34 atoms, 80 k-points, spin-polarised): 68 s on 16 vCPUs (Intel Xeon).", "Our DFT code, PBEsol+U search for the lowest filling of the orbitals (34 atoms, 5 k-points, spin-polarised, light settings): 2.5 min on 4 vCPUs (Intel Xeon).", "Our DFT code, PBEsol+U relaxation (34 atoms, 16 k-points, spin-polarised, 6 steps): 43 s on 16 vCPUs (Intel Xeon).", "Our DFT code, PBEsol+U single point with band energies, 2 runs (34 atoms, 80 k-points, spin-polarised): 60 s (bands at 10 k-points) and 84 s (bands at 38 k-points) on 16 vCPUs (Intel Xeon).", "Our DFT code, PBEsol+U DFPT permittivity and Born charges with their ground state (34 atoms, 24 k-points, 24-point k-mesh for the field's response in a reduced basis, spin-polarised): 15 min on 16 vCPUs (Intel Xeon).", "phonopy, phonon spectrum and thermal properties from given force constants (34 atoms): 11 s on 4 vCPUs (AMD EPYC).", "phonopy, phonon density of states from given force constants (34 atoms): 4 s on 4 vCPUs (AMD EPYC).", "phonopy, phonon dispersion from given force constants (34 atoms): 2 s on 4 vCPUs (AMD EPYC).", "Together these used 219 vCPU-hours."]}}